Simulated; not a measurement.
{"formula": "GaPSe4", "space_group": "C2/c", "property": "Bader charges", "method": {"name": "r²SCAN+rVV10, with Bader's analysis of the density", "program": "our DFT code", "known_error": "In our tests on over 100 crystals, our DFT code's and VASP's mean charges of an element differed by 0.01 e in the median, and by about 0.3 e at most, in perchlorates, where our DFT code's match a calculation with all the electrons."}, "notes": ["A Bader charge is not an oxidation state: in a salt it's usually smaller, and in an alloy it also counts how the atoms share the space.", "Our own script averages the atoms' charges, and gives any maximum of the density on a bond between two like atoms of a non-metal or metalloid to those atoms.", "The remaining notes are on the crystal's structure and ground state.", "The gap in r²SCAN+rVV10 is typically 20 to 30% too narrow, by our tests."], "values": {"mean_charges_e": {"Ga": 1.1, "P": 0.51, "Se": -0.4}, "mean_basin_volumes_Å3": {"Ga": 14.3, "P": 15.2, "Se": 34.5}}, "structure": {"cell": {"a": 11.02, "b": 6.049, "c": 11.066, "beta": 114.91}, "sites": [["Ga", "4e", 0, 0.0684, 0.25], ["P", "4e", 0, 0.5678, 0.25], ["Se", "8f", 0.0463, 0.2049, 0.9222], ["Se", "8f", 0.1731, 0.3423, 0.2954]], "relaxed_in": "r²SCAN+rVV10", "starting_structure": "a calculated one from the Open Quantum Materials Database"}, "ground_state": {"method": "r²SCAN+rVV10", "program": "our DFT code", "energy_above_hull_meV_per_atom": 36, "magnetic_order": "none"}, "notes_on_the_results": {"notes": ["The remaining notes are on the crystal's structure and ground state.", "The crystal's relaxation began in space group P-1 with 12 atoms in the primitive cell, and ended within 0.03 Å of the higher symmetry of space group C2/c.", "The crystal lies 36 meV per atom above another structure of this formula, one built by analogy with a form of GaPS₄, in space group P2_1/c."]}, "run_times": {"this_property": ["Our DFT code, r²SCAN+rVV10 single point with Bader charges (12 atoms, 120 k-points): 21 s on 16 vCPUs (Intel Xeon)."]}}